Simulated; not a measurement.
{"defect": "a vacancy of O", "place": "8.7 Å from the electrode's outer plane at interface 1, in the monoclinic HfO₂", "stack": "monoclinic HfO₂(001) between Ti₃AlC(001) electrodes", "series": ["A vacancy of O (3-fold in the interior), in a stack of monoclinic HfO₂(001) between Ti₃AlC(001) electrodes, by its depth", "A vacancy of O in the middle of the oxide, for monoclinic HfO₂ between electrodes, by the electrode"], "model": "The clean cell has 276 atoms and an area of 132 Å², with sides of 11.5 and 11.6 Å. It repeats the electrode and the oxide with no vacuum, so it's a shorted capacitor with two interfaces, whose outer planes of metal are 18.8 Å apart. The electrode is 5 atomic planes of cubic antiperovskite Ti₃AlC(001), ending in its planes of Ti and Al, as a stand-in for TiAlC. It's strained by −1.7% and −3.0% in the plane, to fit the oxide, which has r²SCAN's lattice. The oxide has its exact formula, with no further oxygen for the electrode. From interface 1 to 2, its planes of 10 cations have 10, 20, 20, 20, 20, 20 and 10 O atoms before, between and after them. The learned potential PET-MAD annealed its faces from 2200 K, with springs that kept the electrode whole and the layers from mixing. r²SCAN took the lowest of 2 such stacks, tried 14 local disturbances on it (none of the last round lowered it by over 0.06 eV), and relaxed its atoms and period. It is one model, and a real interface has many structures.", "method": "Plane-wave PAW DFT, with waves that fade out about a cutoff of 510 eV and end at 561, a shifted 2×2×1 k-mesh and 0.2 eV of Gaussian smearing, extrapolated to none. The meta-GGA r²SCAN and the screened hybrid HSE06 each relaxed all the atoms, and the meta-GGA LAK is a single point on r²SCAN's structures. Each functional's last run had a search for lower electronic states, and a free spin unless a note says otherwise. A hybrid gives the oxide the widest gap of these, and is the least suited to the metal. The learned potential PET-MAD relaxed 9 starts at this site. r²SCAN relaxed 1 of the resulting forms and the unrelaxed site, and then the lowest with its ions moved as for a higher and a lower charge. HSE06 began from r²SCAN's lowest, from any near rival of another charge, from the unrelaxed site, and with those moves if a level lay near the Fermi level. Before r²SCAN's lowest form was chosen, another learned potential relaxed 64 distortions of the best so far, which gave no new form to try. The lattice is the clean stack's. Every formation energy includes r²SCAN's step to a 4×4×1 mesh, which is +0.00 eV. The oxide's band edges are its bulk's in the same functional, lined up by the potential at its inner atoms. The cell is neutral, so any charge on the defect comes from the electrodes, whose Fermi level sets it. Every value is for this cell's 7.5 × 10¹³ defects per cm², with no correction to a lone defect. Inside the oxide that density favours smaller charges, lowers a positive defect's levels and raises a negative one's. No value has vibrations or temperature.", "known_errors": "Against 10 measured barriers for electrons, in stacks with stoichiometric interfaces, HSE06 was 1.34 eV off on average (42% of their size), mostly too low. That failed our check, as it did no better between like cases than predicting no change. Against 8 measured barriers for electrons, in stacks with oxidised interfaces, HSE06 was 0.80 eV off on average (25% of their size), mostly too low. That failed our check, as it did no better between like cases than predicting no change. A defect's shift of the barrier had the measured sign in 9 of 9 cases in HSE06, as a median over sites, though 7 of those medians were under 0.1 eV. No formation energy or size of a shift was checked. Where this model's barriers differ from a real gate's, a defect inside the oxide can take another charge there, and its energy differs by about its charge times that. In r²SCAN, doubling the cell's area (at one k-point) lowered the formation energies of charged defects inside the oxide by 0.07 to 0.21 eV in HfO₂ (four cases, averaging 3.5% of their mean size) and by 0.4 to 0.5 eV in SiO₂ (three, 23%). It moved two in amorphous Al₂O₃ by −0.1 and +0.7 eV, the second of which had rebuilt the small cell's glass, and two at an interface by up to 0.06 eV. A harder search, from other random starts, agreed within 0.02 eV in 22 of 23 sampled cases, and lowered one O vacancy in a glass by 1.4 eV (23%). Both used only PET-MAD. Further starts from another learned potential lowered 5 of 50 cases by over 0.1 eV, by a median of 0.4 eV (19%) and up to 4.8, and the method says whether this case had those. No search annealed, so a lower form can still be missed, above all in a glass.", "notes": ["With a free spin HSE06 makes a false magnet of this electrode (0.12 μB on its average atom), which its values here include.", "In HSE06 and LAK the spins of far atoms differ from the clean stack's, which adds noise to that energy."], "conventions": "A formation energy exchanges atoms with O₂ molecules. Edges and peaks count from the Fermi level, and the near atoms' places from the defect, with z rising through the oxide from interface 1 to 2. The barrier runs from the Fermi level to the oxide's conduction edge, and HSE06's is for its own relaxed stack. The bands' shift fades towards a far electrode because the two are shorted. A peak is one in the density of Kohn–Sham states on the oxide's atoms near the defect, between −5 and +2.8 eV, and isn't a charge transition level. An orbital of both spins that lay wholly on those atoms would count as two states. The defect's charge state counts from the clean site, and is inferred from the count of electrons, the spin and the electrode's gain of Bader electrons, where those agree. Other charge states are given if they were found within 0.7 eV in r²SCAN, or 0.35 in HSE06. The electrode's gain is a tenth to four fifths of the charge, since the oxide's polarisation offsets part of it, and its outer layer can take part. The energy of moving this site's O atom elsewhere is the vacancy's formation energy plus that of the O in its new place, in a separate cell with r²SCAN's structure, so the two don't interact. A negative scavenging energy means that the electrode's interior would take it. An O that is added at the interface often takes another's site and pushes that one along it or into the oxide, so its energy depends on this model's structure.", "the_site_in_the_clean_stack_in_r²SCAN": [{"atom": "O180", "bonds_angstrom": ["Hf 2.03", "Hf 2.08", "Hf 2.14"], "bader_charge": -1.34}], "formation_energy_eV": {"HSE06": 6.58, "LAK": 6.78, "r²SCAN": 6.86}, "inferred_charge_state": {"HSE06": "0", "LAK": "0", "r²SCAN": "0"}, "scavenging_energies_eV": {"between the electrode's inner atoms": {"HSE06": 2.59, "LAK": 2.94, "r²SCAN": 2.69}, "in a vacancy of C that the electrode already has": {"HSE06": 1.32, "LAK": 1.62, "r²SCAN": 1.23}}, "moving_its_O_to_the_nearer_interface_eV": {"HSE06": 1.22, "LAK": 1.23, "r²SCAN": 1.27}, "electron_barrier_of_the_clean_interface_eV": {"HSE06": 0.88, "LAK": 0.69, "r²SCAN": 0.57}, "agreement_of_the_functionals": {"formation_energy": "the same sign in all, with a spread of 0.28 eV, or 4% of its mean size"}, "relaxed_structure": {"HSE06": {"bonds_angstrom": {"Hf171": {"O166": 2.05, "O157": 2.11, "O151": 2.14, "O182": 2.16, "O191": 2.18, "O152": 2.44}, "Hf175": {"O165": 2.04, "O195": 2.1, "O160": 2.12, "O184": 2.16, "O154": 2.26, "O189": 2.26}, "Hf201": {"O210": 2.03, "O195": 2.05, "O191": 2.11, "O216": 2.14, "O221": 2.27, "O186": 2.28}}, "distances_across_the_vacancy_angstrom": {"Hf175–Hf201": {"now": 3.32, "clean": 3.34}, "Hf171–Hf201": {"now": 3.37, "clean": 3.44}, "Hf171–Hf175": {"now": 3.78, "clean": 3.89}}, "largest_move_of_a_host_atom_angstrom": {"within 5 Å": 0.1, "beyond": 0.08}, "near_atoms_angstrom": {"Hf171": [-1.65, -0.62, -0.79], "Hf175": [1.99, 0.33, -0.42], "Hf201": [-0.35, 1.07, 1.82], "O191": [-2.18, 0.74, 0.84], "O195": [1.63, 1.37, 1.38], "O151": [-0.59, -0.29, -2.61], "O210": [0.17, -0.68, 2.69], "O166": [-0.76, -2.42, -1.21], "O165": [1.48, 2.1, -1.29], "O189": [2.31, -1.53, 0.83], "O160": [1.96, -1.29, -1.78], "O186": [-0.66, 2.95, 0.56], "O157": [-2.58, 1.02, -1.75], "O182": [-2.99, -1.67, 0.54], "Hf205": [1.01, -2.52, 2.19], "O196": [-0.7, -3.25, 1.4], "Hf172": [-2.54, 2.66, -0.4], "O221": [-1.85, 0.64, 3.46], "O184": [3.89, 0.62, 0.57], "O154": [3.51, 0.77, -2.04], "O216": [-0.29, 2.71, 3.2], "O152": [-3.44, -1.56, -2.14]}}, "r²SCAN": {"bonds_angstrom": {"Hf171": {"O166": 2.05, "O157": 2.11, "O151": 2.14, "O182": 2.16, "O191": 2.18, "O152": 2.45}, "Hf175": {"O165": 2.04, "O195": 2.1, "O160": 2.12, "O184": 2.16, "O154": 2.25, "O189": 2.26}, "Hf201": {"O210": 2.03, "O195": 2.05, "O191": 2.11, "O216": 2.13, "O221": 2.27, "O186": 2.28}}, "distances_across_the_vacancy_angstrom": {"Hf175–Hf201": {"now": 3.33, "clean": 3.34}, "Hf171–Hf201": {"now": 3.36, "clean": 3.44}, "Hf171–Hf175": {"now": 3.78, "clean": 3.89}}, "largest_move_of_a_host_atom_angstrom": {"within 5 Å": 0.11, "beyond": 0.08}}}, "electrons": {"HSE06": {"oxide_edges_nearest_the_defect_in_the_clean_stack_eV": {"valence": -4.83, "conduction": 0.85}, "those_edges_as_the_layer_of_defects_shifts_them_eV": {"valence": -4.83, "conduction": 0.86}, "peaks_that_it_adds_in_that_gap": [{"eV": -1.54, "state": "filled", "states_on_the_near_atoms": 1.8, "mostly_on": ["Hf171", "Hf175", "Hf201"]}], "bader_electrons_gained_by_the_electrode": -0.01, "bader_charges": {"Hf171": 2.18, "Hf175": 2.46, "Hf201": 2.43}, "their_changes_from_the_clean_stack": {"Hf171": -0.59, "Hf175": -0.32, "Hf201": -0.35}, "spin_on_the_near_atoms_muB": 0.0, "shift_of_the_oxide's_bands_eV_by_distance_from_that_interface": {"4 Å": 0.0, "6 Å": 0.01, "10 Å": 0.0, "13 Å": 0.01, "15 Å": 0.01}}, "LAK": {"oxide_edges_nearest_the_defect_in_the_clean_stack_eV": {"valence": -4.11, "conduction": 0.7}, "those_edges_as_the_layer_of_defects_shifts_them_eV": {"valence": -4.09, "conduction": 0.71}, "peaks_that_it_adds_in_that_gap": [{"eV": -1.25, "state": "filled", "states_on_the_near_atoms": 1.8, "mostly_on": ["Hf171", "Hf175", "Hf201"]}], "bader_electrons_gained_by_the_electrode": 0.01, "bader_charges": {"Hf171": 2.13, "Hf175": 2.46, "Hf201": 2.45}, "their_changes_from_the_clean_stack": {"Hf171": -0.65, "Hf175": -0.32, "Hf201": -0.33}, "spin_on_the_near_atoms_muB": 0.0, "shift_of_the_oxide's_bands_eV_by_distance_from_that_interface": {"4 Å": 0.01, "6 Å": 0.02, "10 Å": 0.01, "13 Å": 0.0, "15 Å": 0.0}}, "r²SCAN": {"oxide_edges_nearest_the_defect_in_the_clean_stack_eV": {"valence": -4.01, "conduction": 0.57}, "those_edges_as_the_layer_of_defects_shifts_them_eV": {"valence": -4.0, "conduction": 0.58}, "peaks_that_it_adds_in_that_gap": [{"eV": -1.13, "state": "filled", "states_on_the_near_atoms": 1.8, "mostly_on": ["Hf171", "Hf175", "Hf201"]}], "bader_electrons_gained_by_the_electrode": 0.01, "bader_charges": {"Hf171": 2.15, "Hf175": 2.41, "Hf201": 2.39}, "their_changes_from_the_clean_stack": {"Hf171": -0.58, "Hf175": -0.32, "Hf201": -0.34}, "spin_on_the_near_atoms_muB": 0.0, "shift_of_the_oxide's_bands_eV_by_distance_from_that_interface": {"4 Å": 0.01, "6 Å": 0.01, "10 Å": 0.01, "13 Å": 0.0, "15 Å": 0.0}}}, "run_times": ["search of the defect's forms with the learned potential PET-MAD, 5 runs (275 to 277 atoms): 155 to 478 s each on 16 vCPUs (AMD EPYC).", "relaxation with r²SCAN (276 atoms): 187 s on 16 vCPUs (AMD EPYC).", "single point with r²SCAN, 7 runs (275 to 277 atoms): 1,720 to 3,830 s each on 32 vCPUs (AMD EPYC).", "relaxation with r²SCAN, 23 runs (275 to 277 atoms): 949 to 2,507 s each on 32 vCPUs (AMD EPYC, Intel Xeon).", "relaxations with a learned potential, and not DFT, 5 runs (275 to 277 atoms): 6 to 12 s each on one shared H100.", "single point with r²SCAN, 5 runs (275 to 277 atoms): 71 to 109 s each on one H200.", "single point with HSE06, 6 runs (275 to 277 atoms): 100 to 821 s each on one H200.", "relaxation with HSE06, 4 runs (275 to 276 atoms): 137 to 247 s each on one H200.", "single point with LAK, 6 runs (275 to 277 atoms): 1,757 to 3,166 s each on 32 vCPUs (AMD EPYC).", "survey of an interstitial's places with the learned potential PET-MAD, 2 runs (277 atoms): 99 to 151 s each on 16 vCPUs (AMD EPYC).", "single point with PBEsol, 5 runs (275 to 277 atoms): 1,761 to 3,371 s each on 32 vCPUs (AMD EPYC, Intel Xeon).", "single point with HSE06, 2 runs (275 to 277 atoms): 108 to 111 s each on one H100.", "single point with r²SCAN (276 atoms): 71 s on one H100."]}